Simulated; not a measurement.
{"formula": "Mn3Fe2Sb(PO4)6", "space_group": "P1", "property": "magnetic ground state among collinear orders", "method": {"name": "r²SCAN+U (U = 1.7 eV on Mn and 2.5 eV on Fe)", "program": "dft", "known_error": "On oxides and halides with a U in our tests, it told rightly whether a magnet has a net moment or is an antiferromagnet in 158 of 184, missed measured ordered moments by 0.3 μB on average, and gave an order to 10 of 11 that really have none. Its competing phases and elements may have used any of our builds. Put on one zero, their energies agreed within 0.13 meV per atom in nine of ten, but about one magnetic run in fifty ended in another state."}, "notes": ["The moments are spins alone, and a site's is that within a sphere whose radius is about 0.4 of its atom's shortest bond.", "A label such as Mn3 counts that element's sites, in the structure's order.", "The values with spin–orbit coupling rest on a further run, with no atom moved and the spins started along c. All the others leave it out.", "In our tests on oxides, the gap in r²SCAN with a U missed measured ones by 0.5 eV on average, and was about as often too wide as too narrow.", "With a U, an order of the d orbitals can distort a crystal far more than it really does."], "caution": "Some of these results are doubtful; see the notes after them.", "structure": {"cell": {"a": 8.243, "b": 8.51, "c": 8.594, "alpha": 60.61, "beta": 62.02, "gamma": 89.56}, "sites": [["Mn", "1a", 0, 0, 0], ["Mn", "1a", 0.1379, 0.7037, 0.5827], ["Mn", "1a", 0.5041, 0.5031, 0.9949], ["Fe", "1a", 0.0869, 0.3666, 0.266], ["Fe", "1a", 0.5713, 0.8548, 0.288], ["Sb", "1a", 0.6416, 0.2135, 0.5718], ["P", "1a", 0.3037, 0.3996, 0.5004], ["P", "1a", 0.3205, 0.8136, 0.7828], ["P", "1a", 0.3272, 0.1088, 0.0728], ["P", "1a", 0.8146, 0.6055, 0.4992], ["P", "1a", 0.821, 0.31, 0.0821], ["P", "1a", 0.8207, 0.8901, 0.794], ["O", "1a", 0.0003, 0.8546, 0.6672], ["O", "1a", 0.0065, 0.6667, 0.4668], ["O", "1a", 0.1385, 0.0341, 0.1085], ["O", "1a", 0.1438, 0.2482, 0.7143], ["O", "1a", 0.1468, 0.8605, 0.898], ["O", "1a", 0.2801, 0.413, 0.3283], ["O", "1a", 0.3104, 0.2804, 0.0921], ["O", "1a", 0.3161, 0.6247, 0.9545], ["O", "1a", 0.3319, 0.5959, 0.4674], ["O", "1a", 0.3337, 0.794, 0.6091], ["O", "1a", 0.3716, 0.9624, 0.2292], ["O", "1a", 0.4976, 0.1712, 0.8487], ["O", "1a", 0.5048, 0.367, 0.4572], ["O", "1a", 0.509, 0.9723, 0.6554], ["O", "1a", 0.6326, 0.3508, 0.1122], ["O", "1a", 0.6368, 0.7404, 0.9117], ["O", "1a", 0.644, 0.5353, 0.7128], ["O", "1a", 0.7851, 0.755, 0.3279], ["O", "1a", 0.8043, 0.1151, 0.1132], ["O", "1a", 0.8134, 0.9185, 0.9609], ["O", "1a", 0.8312, 0.0884, 0.6186], ["O", "1a", 0.8346, 0.2824, 0.2751], ["O", "1a", 0.8378, 0.4351, 0.4643], ["O", "1a", 0.9993, 0.4626, 0.8892]], "relaxed_in": "r²SCAN+U (U = 1.7 eV on Mn and 2.5 eV on Fe)", "starting_structure": "a calculated one from the Materials Project"}, "values": {"magnetic_order": "antiferromagnetic", "kind_of_order_is_decided_in_this_method": true, "net_moment_μB_per_formula_unit": 0.0, "site_moments_μB": {"Mn3": [3.3, -3.3], "Mn2": [3.32, -3.32], "Mn1": [3.31, -3.31], "Fe2": [3.46, -3.46], "Fe1": [3.43, -3.43], "O11": [0.05, -0.05], "O24": [0.04, -0.04], "O17": [0.05, -0.05], "O4": [0.04, -0.04], "O18": [0.05, -0.05], "O6": [0.06, -0.06]}, "with_spin_orbit": {"sizes_of_spin_moments_μB": {"Mn": 3.31, "Fe": 3.45}}, "without_it_on_the_same_k_points": {"sizes_of_spin_moments_μB": {"Mn": 3.31, "Fe": 3.45}}, "list_of_orders": [{"order": "the ground state's order (spins opposed in none of the Fe1–Mn3 pairs at 2.91 Å, none of the Fe2–Mn1 pairs at 3.00 Å, all of the Mn2–Mn3 pairs at 4.43 Å, none of the Fe1–Mn1 pairs at 4.91 Å and none of the Fe2–Mn3 pairs at 4.93 Å)", "energy_meV_per_magnetic_atom": -3.0}, {"order": "spins opposed in none of the Fe1–Mn3 pairs at 2.91 Å, none of the Fe2–Mn1 pairs at 3.00 Å, all of the Mn2–Mn3 pairs at 4.43 Å, half of the Fe1–Mn1 pairs at 4.91 Å and none of the Fe2–Mn3 pairs at 4.93 Å", "energy_meV_per_magnetic_atom": -0.7}, {"order": "spins opposed in none of the Fe1–Mn3 pairs at 2.91 Å, all of the Fe2–Mn1 pairs at 3.00 Å, all of the Mn2–Mn3 pairs at 4.43 Å, none of the Fe1–Mn1 pairs at 4.91 Å and all of the Fe2–Mn3 pairs at 4.93 Å", "energy_meV_per_magnetic_atom": -0.6}, {"order": "parallel spins", "energy_meV_per_magnetic_atom": 0}, {"order": "spins opposed in all of the Fe1–Mn3 pairs at 2.91 Å, all of the Fe2–Mn1 pairs at 3.00 Å, all of the Mn2–Mn3 pairs at 4.43 Å, all of the Fe1–Mn1 pairs at 4.91 Å and all of the Fe2–Mn3 pairs at 4.93 Å", "energy_meV_per_magnetic_atom": 0.2}, {"order": "Fe opposed to Mn (spins opposed in all of the Fe1–Mn3 pairs at 2.91 Å, all of the Fe2–Mn1 pairs at 3.00 Å, none of the Mn2–Mn3 pairs at 4.43 Å, all of the Fe1–Mn1 pairs at 4.91 Å and all of the Fe2–Mn3 pairs at 4.93 Å)", "energy_meV_per_magnetic_atom": 2.7}]}, "ground_state": {"method": "r²SCAN+U", "program": "dft", "energy_above_hull_meV_per_atom": 67}, "notes_on_the_results": {"notes": ["By their coarse meshes of k-points, the list's energies can be several meV off.", "The crystal's relaxation began in space group R3 with 36 atoms in the primitive cell, and didn't keep that symmetry.", "Spins are parallel out to 3.04 Å, and opposed in all of the Mn2–Mn3 pairs at 4.43 Å and in all of the Fe1–Mn2 pairs at 4.90 Å. The spins form (001) layers 1.8 to 2.6 Å apart, three up and three down.", "This is the lowest state found from 41 collinear starts. The list's distances and energies, per Mn or Fe atom, are from rougher runs with fewer k-points, on the structure relaxed from parallel spins. With the full k-points, and relaxed only where that promised a gain, this state lies 3.0 meV per Mn or Fe atom below parallel spins. Relaxing this order promised next to no gain, so its structure is the one to which the parallel start relaxed. The list leaves out further states, from −0.5 up.", "The electrons with a U may settle in several states, and this is the lowest that a search found in this cell. The orbitals with a U have less symmetry than the starting structure, and the atoms were free to follow. A run that starts from free atoms' orbitals, with high parallel spins, ends instead in a metal. That lies 7 meV per atom above the lowest state that a search of the orbitals finds, with both on a starting guess that a learned potential had relaxed and DFT hadn't."]}}